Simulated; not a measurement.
{"series": "decomposition of an adsorbed fragment, as the reaction changes (crystal: Ge; face: (001)-2×1; cover of the other sites: none; site: the two atoms of one dimer; other atom's group: CH₃)", "what_changes": "the reaction", "about": "These values are gathered from the members' own records, and the series may have further members that aren't given here. A pair of members is compared in the methods that have both. The methods disagree on it if two put it in opposite orders, each by more than any stated margin, and it's otherwise too close to tell if one is within that margin. Signs are counted likewise. A percentage is null where the mean size is within the margin. Agreement between methods doesn't show that they're right.", "quantities": [{"quantity": "the barrier from the lowest earlier minimum on the surface to the saddle, in eV", "methods_and_checks": ["Plane-wave PAW DFT on slabs in the DFT code, with no zero-point terms. A learned potential proposed the structures, r²SCAN+rVV10 converged them, and any other method is a single point on those. This sort of step missed our check against measurements. Against a barrier that we estimated from the measured lifetime of SiH₃ on Si(001) and an assumed prefactor, with zero-point terms added and the lowest of our mechanisms, r²SCAN+rVV10 was 0.34 eV too low (36% of its size). On the same structures the error was 0.34 eV (37%) in HSE06-D3(BJ), 0.53 eV (56%) in rev-vdW-DF2, 0.40 eV (43%) in RPBE. RPBE has no dispersion term, so can put a state that dispersion binds, as it does a large adsorbed molecule, far too high. The methods' agreement is therefore also counted without it."], "members": [{"member": "Al(CH₃)₂* → AlCH₃* + CH₃*, at the two atoms of one dimer (Ge–Al(CH₃)₂ and Ge–CH₃)", "note": "Its own record lists a doubt.", "r²SCAN+rVV10": 0.61, "HSE06-D3(BJ)": 0.62, "rev-vdW-DF2": 0.63, "RPBE": 0.82}, {"member": "Ga(CH₃)₂* → GaCH₃* + CH₃*, at the two atoms of one dimer (Ge–Ga(CH₃)₂ and Ge–CH₃)", "note": "Its own record lists a doubt. ", "r²SCAN+rVV10": 0.47, "HSE06-D3(BJ)": 0.57, "rev-vdW-DF2": 0.48, "RPBE": 0.58}, {"member": "In(CH₃)₂* → InCH₃* + CH₃*, at the two atoms of one dimer (Ge–In(CH₃)₂ and Ge–CH₃)", "r²SCAN+rVV10": 0.56, "HSE06-D3(BJ)": 0.62, "rev-vdW-DF2": 0.55, "RPBE": 0.83}], "agreement": {"margin": 0.03, "all methods but RPBE": {"on_each_member's_sign": {"agree": 3, "disagree": 0}, "on_each_pair's_order": {"agree": 2, "disagree": 0, "too_close_to_tell": 1}}, "all methods": {"on_each_member's_sign": {"agree": 3, "disagree": 0}, "on_each_pair's_order": {"agree": 2, "disagree": 0, "too_close_to_tell": 1}}, "HSE06-D3(BJ) against r²SCAN+rVV10": {"on_each_member's_sign": {"agree": 3, "disagree": 0}, "on_each_pair's_order": {"agree": 2, "disagree": 0, "too_close_to_tell": 1}, "mean_difference": 0.0567, "mean_absolute_difference_as_percent_of_the_mean_size": 10.4, "mean_absolute_difference_in_changes_between_members_as_percent_of_their_mean_size": 64.3}, "rev-vdW-DF2 against r²SCAN+rVV10": {"on_each_member's_sign": {"agree": 3, "disagree": 0}, "on_each_pair's_order": {"agree": 3, "disagree": 0}, "mean_difference": 0.00667, "mean_absolute_difference_as_percent_of_the_mean_size": 2.4, "mean_absolute_difference_in_changes_between_members_as_percent_of_their_mean_size": 21.4}, "RPBE against r²SCAN+rVV10": {"on_each_member's_sign": {"agree": 3, "disagree": 0}, "on_each_pair's_order": {"agree": 2, "disagree": 0, "too_close_to_tell": 1}, "mean_difference": 0.197, "mean_absolute_difference_as_percent_of_the_mean_size": 36.0, "mean_absolute_difference_in_changes_between_members_as_percent_of_their_mean_size": 114.3}}}, {"quantity": "the largest rise on the whole way from the reactants to the products, any desorption included, in eV", "methods_and_checks": ["Plane-wave PAW DFT on slabs in the DFT code, with no zero-point terms. A learned potential proposed the structures, r²SCAN+rVV10 converged them, and any other method is a single point on those. This sort of step missed our check against measurements. Against a barrier that we estimated from the measured lifetime of SiH₃ on Si(001) and an assumed prefactor, with zero-point terms added and the lowest of our mechanisms, r²SCAN+rVV10 was 0.34 eV too low (36% of its size). On the same structures the error was 0.34 eV (37%) in HSE06-D3(BJ), 0.53 eV (56%) in rev-vdW-DF2, 0.40 eV (43%) in RPBE. RPBE has no dispersion term, so can put a state that dispersion binds, as it does a large adsorbed molecule, far too high. The methods' agreement is therefore also counted without it."], "members": [{"member": "Al(CH₃)₂* → AlCH₃* + CH₃*, at the two atoms of one dimer (Ge–Al(CH₃)₂ and Ge–CH₃)", "note": "Its own record lists a doubt.", "r²SCAN+rVV10": 0.61, "HSE06-D3(BJ)": 0.62, "rev-vdW-DF2": 0.63, "RPBE": 0.82}, {"member": "Ga(CH₃)₂* → GaCH₃* + CH₃*, at the two atoms of one dimer (Ge–Ga(CH₃)₂ and Ge–CH₃)", "note": "Its own record lists a doubt. ", "r²SCAN+rVV10": 0.47, "HSE06-D3(BJ)": 0.57, "rev-vdW-DF2": 0.48, "RPBE": 0.58}, {"member": "In(CH₃)₂* → InCH₃* + CH₃*, at the two atoms of one dimer (Ge–In(CH₃)₂ and Ge–CH₃)", "r²SCAN+rVV10": 0.56, "HSE06-D3(BJ)": 0.62, "rev-vdW-DF2": 0.55, "RPBE": 0.83}], "agreement": {"margin": 0.03, "all methods but RPBE": {"on_each_member's_sign": {"agree": 3, "disagree": 0}, "on_each_pair's_order": {"agree": 2, "disagree": 0, "too_close_to_tell": 1}}, "all methods": {"on_each_member's_sign": {"agree": 3, "disagree": 0}, "on_each_pair's_order": {"agree": 2, "disagree": 0, "too_close_to_tell": 1}}, "HSE06-D3(BJ) against r²SCAN+rVV10": {"on_each_member's_sign": {"agree": 3, "disagree": 0}, "on_each_pair's_order": {"agree": 2, "disagree": 0, "too_close_to_tell": 1}, "mean_difference": 0.0567, "mean_absolute_difference_as_percent_of_the_mean_size": 10.4, "mean_absolute_difference_in_changes_between_members_as_percent_of_their_mean_size": 64.3}, "rev-vdW-DF2 against r²SCAN+rVV10": {"on_each_member's_sign": {"agree": 3, "disagree": 0}, "on_each_pair's_order": {"agree": 3, "disagree": 0}, "mean_difference": 0.00667, "mean_absolute_difference_as_percent_of_the_mean_size": 2.4, "mean_absolute_difference_in_changes_between_members_as_percent_of_their_mean_size": 21.4}, "RPBE against r²SCAN+rVV10": {"on_each_member's_sign": {"agree": 3, "disagree": 0}, "on_each_pair's_order": {"agree": 2, "disagree": 0, "too_close_to_tell": 1}, "mean_difference": 0.197, "mean_absolute_difference_as_percent_of_the_mean_size": 36.0, "mean_absolute_difference_in_changes_between_members_as_percent_of_their_mean_size": 114.3}}}, {"quantity": "the reaction energy, in eV", "methods_and_checks": ["Plane-wave PAW DFT on slabs in the DFT code, with no zero-point terms. A learned potential proposed the structures, r²SCAN+rVV10 converged them, and any other method is a single point on those. This sort of step missed our check against measurements. Against a barrier that we estimated from the measured lifetime of SiH₃ on Si(001) and an assumed prefactor, with zero-point terms added and the lowest of our mechanisms, r²SCAN+rVV10 was 0.34 eV too low (36% of its size). On the same structures the error was 0.34 eV (37%) in HSE06-D3(BJ), 0.53 eV (56%) in rev-vdW-DF2, 0.40 eV (43%) in RPBE. RPBE has no dispersion term, so can put a state that dispersion binds, as it does a large adsorbed molecule, far too high. The methods' agreement is therefore also counted without it."], "members": [{"member": "Al(CH₃)₂* → AlCH₃* + CH₃*, at the two atoms of one dimer (Ge–Al(CH₃)₂ and Ge–CH₃)", "note": "Its own record lists a doubt.", "r²SCAN+rVV10": -0.59, "HSE06-D3(BJ)": -0.6, "rev-vdW-DF2": -0.38, "RPBE": -0.3}, {"member": "Ga(CH₃)₂* → GaCH₃* + CH₃*, at the two atoms of one dimer (Ge–Ga(CH₃)₂ and Ge–CH₃)", "note": "Its own record lists a doubt.", "r²SCAN+rVV10": -0.78, "HSE06-D3(BJ)": -0.7, "rev-vdW-DF2": -0.6, "RPBE": -0.54}, {"member": "In(CH₃)₂* → InCH₃* + CH₃*, at the two atoms of one dimer (Ge–In(CH₃)₂ and Ge–CH₃)", "r²SCAN+rVV10": -1.12, "HSE06-D3(BJ)": -1.04, "rev-vdW-DF2": -0.92, "RPBE": -0.81}], "agreement": {"margin": 0.03, "all methods but RPBE": {"on_each_member's_sign": {"agree": 3, "disagree": 0}, "on_each_pair's_order": {"agree": 3, "disagree": 0}}, "all methods": {"on_each_member's_sign": {"agree": 3, "disagree": 0}, "on_each_pair's_order": {"agree": 3, "disagree": 0}}, "HSE06-D3(BJ) against r²SCAN+rVV10": {"on_each_member's_sign": {"agree": 3, "disagree": 0}, "on_each_pair's_order": {"agree": 3, "disagree": 0}, "mean_difference": 0.05, "mean_absolute_difference_as_percent_of_the_mean_size": 6.8, "mean_absolute_difference_in_changes_between_members_as_percent_of_their_mean_size": 17.0}, "rev-vdW-DF2 against r²SCAN+rVV10": {"on_each_member's_sign": {"agree": 3, "disagree": 0}, "on_each_pair's_order": {"agree": 3, "disagree": 0}, "mean_difference": 0.197, "mean_absolute_difference_as_percent_of_the_mean_size": 23.7, "mean_absolute_difference_in_changes_between_members_as_percent_of_their_mean_size": 5.7}, "RPBE against r²SCAN+rVV10": {"on_each_member's_sign": {"agree": 3, "disagree": 0}, "on_each_pair's_order": {"agree": 3, "disagree": 0}, "mean_difference": 0.28, "mean_absolute_difference_as_percent_of_the_mean_size": 33.7, "mean_absolute_difference_in_changes_between_members_as_percent_of_their_mean_size": 13.2}}}]}